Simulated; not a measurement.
{"formula": "Sr2CoGaN", "space_group": "P4/mmm", "property": "electric field gradients and quadrupole couplings", "method": {"name": "r²SCAN", "program": "dft", "known_error": "In our tests on 74 crystals, none a known magnet or with a U, 83 quadrupole couplings lay typically 10% from the measured ones, but small ones can be far off, and in four salts with nearly degenerate d orbitals Fe's Mössbauer splittings were mostly 1.6 to 3 times too large."}, "notes": ["The gradients are for atoms at rest. Vzz is the tensor's principal value of largest size. A coupling is the size of eQVzz/h, for the isotope's tabulated quadrupole moment Q (Stone, IAEA, INDC(NDS)-0833, 2021).", "The gradients are those of the magnetic state, whose order, uneven filling of the orbitals or slight distortion can give a site a gradient or an asymmetry that the structure's symmetry forbids. Where it makes a site's atoms differ, the largest is given. An NQR line leaves out the hyperfine field of that order, which would split it.", "The remaining notes are on the crystal's structure and ground state.", "r²SCAN can give a metal moments that are too large, or that the real one lacks, and can choose the wrong order.", "r²SCAN puts the magnetic metals Cr, Fe and Co too low in energy beside many of their compounds, so this crystal's energy above the hull may be too high."], "caution": "Some of these results are doubtful; see the notes after them.", "values": {"sites": {"Sr": {"Vzz_1e21_V_per_m2": -8.77, "asymmetry": 0.79, "isotope": "87Sr", "quadrupole_coupling_size_MHz": 64.7, "highest_NQR_line_MHz": 10.2}, "Co": {"Vzz_1e21_V_per_m2": -3.25, "asymmetry": 0.0, "isotope": "59Co", "quadrupole_coupling_size_MHz": 33.0, "highest_NQR_line_MHz": 7.07}, "Ga": {"Vzz_1e21_V_per_m2": 2.67, "asymmetry": 0.0, "Vzz_axis": "along c (towards a neighbouring Ga)", "isotope": "69Ga", "quadrupole_coupling_size_MHz": 11.0, "highest_NQR_line_MHz": 5.52}, "N": {"Vzz_1e21_V_per_m2": -2.93, "asymmetry": 0.0, "isotope": "14N", "quadrupole_coupling_size_MHz": 1.45, "highest_NQR_line_MHz": 1.08}}}, "structure": {"cell": {"a": 5.514, "c": 3.57}, "sites": [["Sr", "2e", 0, 0.5, 0.5], ["Co", "1a", 0, 0, 0], ["Ga", "1c", 0.5, 0.5, 0], ["N", "1b", 0, 0, 0.5]], "relaxed_in": "r²SCAN", "starting_structure": "a calculated one from the Alexandria database"}, "ground_state": {"method": "r²SCAN", "program": "dft", "energy_above_hull_meV_per_atom": 116, "magnetic_order": "antiferromagnetic"}, "notes_on_the_results": {"notes": ["At Ga, a coarser mesh of k-points changes the gradient by 7%.", "By Löwdin's projections, Ga's p orbital along the axis of Vzz holds 0.65 electrons, and the two across it 0.74 each on average. These counts move charge from anions to cations, so they compare only between sites with like neighbours, and to about 0.03 electron. In our tests an imbalance of under 0.2 electron followed the gradient poorly.", "At Sr, Co and N, a coarser mesh of k-points may change the gradient by up to a quarter, or by 0.04 × 10²¹ V/m² where it is small."]}, "run_times": {"this_property": ["r²SCAN single point with electric field gradients, 2 runs (10 atoms, spin-polarised): 87 s (1,936 k-points) and 1.7 min (864 k-points) on 16 vCPUs (Intel Xeon).", "r²SCAN single point (10 atoms, 392 k-points, spin-polarised): 2.5 min on 4 vCPUs (Intel Xeon).", "Together these used 60 vCPU-minutes."]}}